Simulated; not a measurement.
{"formula": "Eu2ScSbO6", "space_group": "Fm-3m", "property": "electric field gradients and quadrupole couplings", "method": {"name": "r²SCAN", "program": "dft", "known_error": "In our tests on 74 crystals, none a known magnet or with a U, 83 quadrupole couplings lay typically 10% from the measured ones, but small ones can be far off, and in four salts with nearly degenerate d orbitals Fe's Mössbauer splittings were mostly 1.6 to 3 times too large."}, "notes": ["The gradients are for atoms at rest. Vzz is the tensor's principal value of largest size. A coupling is the size of eQVzz/h, for the isotope's tabulated quadrupole moment Q (Stone, IAEA, INDC(NDS)-0833, 2021).", "Spin–orbit coupling is left out, which can move the gradients at and beside Eu and Sb. In our tests it moved some heavy elements' by next to nothing, and Bi's in Bi₂Se₃ by over half.", "The gradients are those of the magnetic state, whose order, uneven filling of the orbitals or slight distortion can give a site a gradient or an asymmetry that the structure's symmetry forbids. Where it makes a site's atoms differ, the largest is given. An NQR line leaves out the hyperfine field of that order, which would split it.", "The remaining notes are on the crystal's structure and ground state.", "r²SCAN can make the volume of a compound of divalent Eu 5% too small.", "r²SCAN puts europium's filled 4f states too high, so the real gap may be much wider than r²SCAN's.", "With spin–orbit coupling a gap in r²SCAN is usually too narrow, so it needn't be nearer the real one than the gap without.", "r²SCAN can choose the wrong magnetic order, or give one to a crystal that really has none."], "caution": "The crystal's structure or ground state is in some doubt; see the notes after the results.", "values": {"sites": {"Eu": {"Vzz_1e21_V_per_m2": 0.0}, "Sc": {"Vzz_1e21_V_per_m2": 0.0}, "Sb": {"Vzz_1e21_V_per_m2": 0.0}, "O": {"Vzz_1e21_V_per_m2": 6.16, "asymmetry": 0.0, "Vzz_axis": "along ⟨100⟩ (along its bonds to Sb and Sc)", "isotope": "17O", "quadrupole_coupling_size_MHz": 3.81, "highest_NQR_line_MHz": 1.14}}}, "structure": {"cell": {"a": 8.06}, "sites": [["Eu", "8c", 0.25, 0.25, 0.25], ["Sc", "4a", 0, 0, 0], ["Sb", "4b", 0.5, 0.5, 0.5], ["O", "24e", 0.2561, 0, 0]], "relaxed_in": "r²SCAN", "starting_structure": "a calculated one from the Open Quantum Materials Database"}, "ground_state": {"method": "r²SCAN", "program": "dft", "energy_above_hull_meV_per_atom": 84, "magnetic_order": "ferromagnetic"}, "notes_on_the_results": {"notes": ["Among the atoms of O, Vzz lies along 3 different directions.", "By Löwdin's projections, O's p orbital along the axis of Vzz holds 1.57 electrons, and the two across it 1.74 each on average. These counts move charge from anions to cations, so they compare only between sites with like neighbours, and to about 0.03 electron. In our tests an imbalance of under 0.2 electron followed the gradient poorly.", "The remaining notes are on the crystal's structure and ground state.", "Another structure of this formula, one built by analogy with a form of Sr₂ScSbO₆, in space group P2_1/c, lies 28 meV per atom below the crystal.", "Going by its formulas, the lowest mixture of competing phases holds more trivalent Eu than the crystal does. r²SCAN binds that ion too weakly, and so puts the crystal too low against that mixture."]}, "run_times": {"this_property": ["r²SCAN single point with electric field gradients (10 atoms, 8×8×8 k-mesh, spin-polarised): 34 s on 4 vCPUs (Intel Xeon).", "r²SCAN single point (10 atoms, 8×8×8 k-mesh, spin-polarised): 45 s on 4 vCPUs (Intel Xeon).", "Together these used 5.3 vCPU-minutes."]}}